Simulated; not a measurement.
{"formula": "Ca2ZnGa2", "space_group": "C2/m", "property": "relaxed structure and formation energy", "method": {"name": "r²SCAN", "program": "dft", "known_error": "On alloys and other crystals with few anions or none in our tests, it missed measured formation enthalpies by 0.05 eV per atom and volumes by 1.5% on average. Its competing phases and elements may have used any of our builds. Put on one zero, their energies agreed within 0.13 meV per atom in nine of ten, but about one magnetic run in fifty ended in another state."}, "notes": ["A learned potential took the relaxation's first steps, and DFT finished it. No distortion of lower symmetry was looked for, except any that an order of spins or orbitals brings, so the crystal may be unstable against one.", "The hull is built from a list of measured and predicted phases of these elements, in the same method. Most of those were relaxed by a learned potential and then loosely by DFT, which in a few left the potential's cell as it was.", "The states at the Fermi level are averaged over about 0.1 eV.", "A label such as Ca1 counts that element's sites, in the structure's order.", "The formation energy is relative to fcc Ca, hcp Zn and α-Ga.", "Our list of phases has no other structure of this formula, so none was compared."], "values": {"formation_energy_eV_per_atom": -0.488, "energy_above_hull_meV_per_atom": 20, "cohesive_energy_eV_per_atom": 2.75, "band_gap_eV": 0.0, "states_at_fermi_level_per_eV_per_atom": 0.62, "unenhanced_sommerfeld_coefficient_mJ_per_K2_per_mol_of_atoms": 1.47, "density_g_per_cm3": 4.14, "volume_Å3_per_atom": 22.87, "magnetic_order": "none", "dimensions_of_bonding": 3, "is_polar": false, "nearest_neighbours_Å": {"Zn–Ga": 2.57, "Ga–Ga": 2.62, "Ca–Ga": 3.11}, "neighbours": {"Ca1": "7 Ga at 3.11 to 3.35 Å, 4 Zn (2 at 3.12, 1 at 3.23 and 1 at 3.24 Å) and 4 Ca (2 at 3.76 and 2 at 3.88 Å)", "Ca2": "6 Ga (2 at 3.15, 1 at 3.16 and 3 at 3.17 Å), 2 Zn at 3.32 Å and 6 Ca at 3.68 to 3.88 Å", "Zn": "4 Ga (2 at 2.57, 1 at 2.63 and 1 at 2.85 Å) and 6 Ca at 3.12 to 3.32 Å", "Ga1": "3 Zn (2 at 2.57 and 1 at 2.85 Å), 1 Ga at 2.68 Å and 6 Ca at 3.11 to 3.35 Å", "Ga2": "1 Ga at 2.62 Å, 1 Zn at 2.63 Å (Ga–Ga–Zn 115°) and 7 Ca (2 at 3.15, 2 at 3.16 and 3 at 3.17 Å)"}, "shortest_distances_of_other_pairs_Å": {"Zn–Zn": 3.75}, "lowest_mixture_of_other_formulas": [{"formula": "CaZnGa", "space_group": "Imm2", "share_of_atoms": 0.6, "formation_energy_eV_per_atom": -0.49, "structure_is_from": "our own calculations"}, {"formula": "CaGa", "space_group": "Cmcm", "share_of_atoms": 0.4, "formation_energy_eV_per_atom": -0.534, "structure_is_from": "the Materials Project"}], "energy_above_that_mixture_meV_per_atom": 20}, "structure": {"cell": {"a": 10.832, "b": 4.426, "c": 10.829, "beta": 118.22}, "sites": [["Ca", "4i", 0.0149, 0, 0.3339], ["Ca", "4i", 0.1917, 0, 0.1072], ["Zn", "4i", 0.2748, 0, 0.6498], ["Ga", "4i", 0.3595, 0, 0.4378], ["Ga", "4i", 0.4879, 0, 0.1147]], "relaxed_in": "r²SCAN", "before_relaxation": {"source": "a calculated one from the Alexandria database", "space_group": "C2/m", "cell": {"a": 10.94, "b": 4.465, "c": 10.877, "beta": 118.13}, "sites": [["Ca", "4i", 0.0124, 0, 0.3325], ["Ca", "4i", 0.1909, 0, 0.1068], ["Zn", "4i", 0.2759, 0, 0.6497], ["Ga", "4i", 0.3598, 0, 0.4386], ["Ga", "4i", 0.4853, 0, 0.1149]]}}, "notes_on_the_results": {"notes": ["The relaxed crystal is itself among the listed phases, one from Alexandria.", "No moments survive from a start with parallel spins."]}, "run_times": {"relaxation_and_ground_state": ["The learned potential PET-MAD, first guess at the structure, which DFT may not use (10 atoms): 13 s on 4 vCPUs (AMD EPYC).", "r²SCAN single point, 2 runs (10 atoms): 13 s (192 k-points, light settings) and 19 s (50 k-points, spin-polarised) on 4 vCPUs (AMD EPYC).", "r²SCAN single point, 2 runs (10 atoms): 11 s (192 k-points, spin-polarised, light settings) and 13 s (450 k-points) on 16 vCPUs (AMD EPYC).", "r²SCAN relaxation (10 atoms, 196 k-points, 6 steps): 16 s on 16 vCPUs (AMD EPYC).", "r²SCAN single point with band energies (10 atoms, 240 k-points, bands at 278 k-points): 20 s on 16 vCPUs (AMD EPYC).", "Together these used 19 vCPU-minutes."]}}